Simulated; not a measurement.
{"formula": "LaPd2SbP", "space_group": "P4/nmm", "property": "relaxed structure and formation energy", "method": {"name": "r²SCAN", "program": "dft", "known_error": "On compounds other than oxides and halides in our tests, it missed measured formation enthalpies by 0.06 eV per atom and volumes by 1.6% on average. Its competing phases and elements may have used any of our builds. Put on one zero, their energies agreed within 0.13 meV per atom in nine of ten, but about one magnetic run in fifty ended in another state."}, "notes": ["A learned potential took the relaxation's first steps, and DFT finished it. No distortion of lower symmetry was looked for, except any that an order of spins or orbitals brings, so the crystal may be unstable against one.", "The values with spin–orbit coupling rest on a further run, with no atom moved. All the others leave it out.", "The hull is built from a list of measured and predicted phases of these elements, in the same method. Most of those were relaxed by a learned potential and then loosely by DFT, which in a few left the potential's cell as it was.", "In our tests the cohesive energies of 22 transition metals missed by 0.4 eV per atom on average, and a compound carries its elements' errors in proportion.", "The states at the Fermi level are averaged over about 0.1 eV.", "A label such as Pd1 counts that element's sites, in the structure's order.", "Our list of phases has no other structure of this formula, so none was compared."], "structure": {"origin_choice": 2, "cell": {"a": 4.516, "c": 10.067}, "sites": [["La", "2c", 0.25, 0.25, 0.2718], ["Pd", "2a", 0.75, 0.25, 0], ["Pd", "2c", 0.25, 0.25, 0.5942], ["Sb", "2c", 0.25, 0.25, 0.8596], ["P", "2b", 0.75, 0.25, 0.5]], "relaxed_in": "r²SCAN", "before_relaxation": {"source": "a calculated one from the Open Quantum Materials Database", "space_group": "P4/nmm", "origin_choice": 2, "cell": {"a": 4.53, "c": 10.117}, "sites": [["La", "2c", 0.25, 0.25, 0.2732], ["Pd", "2a", 0.75, 0.25, 0], ["Pd", "2c", 0.25, 0.25, 0.5949], ["Sb", "2c", 0.25, 0.25, 0.8587], ["P", "2b", 0.75, 0.25, 0.5]]}}, "values": {"formation_energy_eV_per_atom": -1.038, "energy_above_hull_meV_per_atom": 5, "cohesive_energy_eV_per_atom": 4.65, "band_gap_eV": 0.0, "states_at_fermi_level_per_eV_per_atom": 0.3, "unenhanced_sommerfeld_coefficient_mJ_per_K2_per_mol_of_atoms": 0.7, "density_g_per_cm3": 8.16, "volume_Å3_per_atom": 20.53, "magnetic_order": "none", "formation_energy_with_spin_orbit_eV_per_atom": -1.034, "band_gap_with_spin_orbit_eV": 0.0, "states_at_fermi_level_with_spin_orbit_per_eV_per_atom": 0.3, "dimensions_of_bonding": 3, "is_polar": false, "nearest_neighbours_Å": {"Pd–P": 2.45, "Pd–Sb": 2.66, "La–P": 3.22}, "neighbours": {"La": "4 P at 3.22 Å, 9 Pd (1 at 3.25, 4 at 3.47 and 4 at 3.55 Å) and 4 Sb at 3.46 Å", "Pd1": "4 Sb at 2.66 Å, 4 Pd at 3.19 Å and 4 La at 3.55 Å", "Pd2": "4 P at 2.45 Å, 1 Sb at 2.67 Å and 5 La (1 at 3.25 and 4 at 3.47 Å)", "Sb": "5 Pd (4 at 2.66 and 1 at 2.67 Å) and 4 La at 3.46 Å", "P": "4 Pd at 2.45 Å and 4 La at 3.22 Å [PPd₄La₄ triangular dodecahedron]"}, "lowest_mixture_of_other_formulas": [{"formula": "La2Pd4P3", "space_group": "I-4m2", "share_of_atoms": 0.54, "formation_energy_eV_per_atom": -1.188, "structure_is_by_analogy": true}, {"formula": "LaPd2Sb2", "space_group": "P4/nmm", "share_of_atoms": 0.3, "formation_energy_eV_per_atom": -0.955, "structure_is_from": "the Materials Project"}, {"formula": "PdSb2", "space_group": "Pa-3", "share_of_atoms": 0.12, "formation_energy_eV_per_atom": -0.344, "structure_is_from": "the Materials Project"}, {"formula": "LaP", "space_group": "Fm-3m", "share_of_atoms": 0.04, "formation_energy_eV_per_atom": -1.823, "structure_is_from": "the Materials Project"}], "energy_above_that_mixture_meV_per_atom": 5}, "notes_on_the_results": {"notes": ["Through its 4 P, La shares a face with 1 Pd, edges with 4 La and 4 Pd, and corners with 4 La (La–P–La 89°) and 4 Pd. Through its 4 P, Pd2 shares a face with 1 La, edges with 4 La and 4 Pd, and corners with 4 La and 4 Pd (Pd–P–Pd 134°). That count leaves out Sb.", "The formation energy is relative to double hcp La, fcc Pd (ferromagnetic in r²SCAN, unlike the real metal; the moments lower that metal by about 10 meV per Pd atom), rhombohedral Sb and black P (measured enthalpies usually start from red P or else from white P, which lies higher).", "No lower state came from starting with parallel spins.", "Its electrons could fill whole bands, but these overlap the next by at least 1.72 eV."]}, "run_times": {"relaxation_and_ground_state": ["The learned potential PET-MAD, first guess at the structure, which DFT may not use (10 atoms): 9 s on 4 vCPUs (AMD EPYC).", "r²SCAN single point, 5 runs (10 atoms): from 10 s (192 k-points, light settings) to 21 s (432 k-points) on 4 vCPUs (AMD EPYC), summing to 73 s.", "r²SCAN relaxation (10 atoms, 192 k-points, 5 steps): 12 s on 16 vCPUs (AMD EPYC).", "r²SCAN single point with band energies (10 atoms, 216 k-points, bands at 115 k-points): 10 s on 16 vCPUs (AMD EPYC).", "r²SCAN single point with density of states (10 atoms, 147 k-points, 1,176-point k-mesh for the density of states): 10 s on 16 vCPUs (AMD EPYC).", "r²SCAN+SOC single point with density of states (10 atoms, 147 k-points, 1,176-point k-mesh for the density of states): 32 s on 16 vCPUs (AMD EPYC).", "Together these used 23 vCPU-minutes."]}}